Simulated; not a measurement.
{"formula": "PdAg4Au4", "space_group": "I4/mmm", "property": "plasma frequency and Fermi velocity", "method": {"name": "r²SCAN", "program": "The DFT code and BoltzTraP2 26.3.1", "known_error": "In our tests on 28 metals, its plasma frequencies missed the measured ones by 13% in the median and were mostly too high, most of all in the magnets Fe and FeSn, at 1.7 and 2.6 times the measured."}, "notes": ["BoltzTraP2 interpolated the bands from 828 irreducible k-points. The sums over the Fermi surface are at 300 K, without spin–orbit coupling. The plasma frequency is Drude's, unscreened. All electrons are taken to have one mean free path λ, which isn't calculated. Correlations that make electrons heavier are left out."], "structure": {"cell": {"a": 8.689, "c": 4.064}, "sites": [["Pd", "2a", 0, 0, 0], ["Ag", "8i", 0.3326, 0, 0], ["Au", "8h", 0.3345, 0.3345, 0]], "relaxed_in": "r²SCAN", "starting_structure": "a calculated one from the Alexandria database"}, "values": {"plasma_frequency_eV": 6.65, "rms_fermi_velocity_1e5_m_per_s": 10.9, "resistivity_times_mean_free_path_1e-16_ohm_m2": 12.7, "lowest_plasma_frequency_eV": 6.04, "highest_plasma_frequency_eV": 6.94, "resistivity_times_mean_free_path_along_best_axis_1e-16_ohm_m2": 12.0, "resistivity_times_mean_free_path_along_worst_axis_1e-16_ohm_m2": 14.6}, "ground_state": {"method": "r²SCAN", "program": "dft", "energy_above_hull_meV_per_atom": 5, "magnetic_order": "none"}, "notes_on_the_results": {"notes": ["The plasma frequency is 6.94 eV in the ab plane and 6.04 along c, with a root mean square of 6.65. On their own k-mesh, these sums have 0.24 states per eV and atom at the Fermi level.", "The resistivity times λ is 12.0 × 10⁻¹⁶ Ω m² in the ab plane and 14.6 along c, with a harmonic mean of 12.7."]}, "run_times": {"this_property": ["r²SCAN single point with band energies (9 atoms, 320 k-points, bands at 78 k-points): 24 s on 4 vCPUs (AMD EPYC).", "r²SCAN single point with band energies, 6 runs (9 atoms, 320 k-points): from 10 s (bands at 150 k-points) to 21 s (bands at 828 k-points) on 16 vCPUs (AMD EPYC), summing to 1.7 min.", "BoltzTraP2, band interpolation and Boltzmann transport, 4 runs (9 atoms, 5 bands): from 10 s (78 irreducible k-points) to 14 s (828 irreducible k-points) on 4 vCPUs (Intel Xeon), summing to 45 s.", "Together these used 32 vCPU-minutes."]}}